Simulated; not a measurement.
{"formula": "Ta12P7", "space_group": "P-6", "property": "electric field gradients and quadrupole couplings", "method": {"name": "r²SCAN", "program": "dft", "known_error": "In our tests on 74 crystals, 83 quadrupole couplings of various elements lay typically 10% from the measured ones, and within 25% four times in five, though small ones can be far off."}, "notes": ["The gradients are for atoms at rest. Vzz is the tensor's principal value of largest size. A coupling is the size of eQVzz/h, for the isotope's tabulated quadrupole moment Q (Stone, IAEA, INDC(NDS)-0833, 2021). A site's number counts its element's sites in the structure's order.", "Spin–orbit coupling is left out, which can move the gradients at and beside Ta. In our tests it moved some heavy elements' by next to nothing, and Bi's in Bi₂Se₃ by over half."], "caution": "Some of these results are doubtful; see the notes after them.", "structure": {"cell": {"a": 9.978, "c": 3.411}, "sites": [["Ta", "3j", 0.0146, 0.2668, 0], ["Ta", "3j", 0.1313, 0.6296, 0], ["Ta", "3k", 0.2005, 0.1946, 0.5], ["Ta", "3k", 0.5209, 0.1384, 0.5], ["P", "1a", 0, 0, 0], ["P", "3j", 0.4383, 0.281, 0], ["P", "3k", 0.1701, 0.4665, 0.5]], "relaxed_in": "r²SCAN", "starting_structure": "a guess, made by putting other elements into another crystal's structure, and relaxing or resizing it with learned potentials"}, "values": {"sites": {"Ta1": {"Vzz_1e21_V_per_m2": -7.24, "asymmetry": 0.83, "Vzz_axis": "at right angles to c", "isotope": "181Ta", "quadrupole_coupling_size_MHz": 555, "highest_NQR_line_MHz": 110}, "Ta2": {"Vzz_1e21_V_per_m2": -4.27, "asymmetry": 0.7, "Vzz_axis": "at right angles to c", "isotope": "181Ta", "quadrupole_coupling_size_MHz": 327, "highest_NQR_line_MHz": 66.5}, "Ta3": {"Vzz_1e21_V_per_m2": 14.2, "asymmetry": 0.83, "Vzz_axis": "at right angles to c", "isotope": "181Ta", "quadrupole_coupling_size_MHz": 1090, "highest_NQR_line_MHz": 216}, "Ta4": {"Vzz_1e21_V_per_m2": -19.8, "asymmetry": 0.45, "Vzz_axis": "at right angles to c", "isotope": "181Ta", "quadrupole_coupling_size_MHz": 1520, "highest_NQR_line_MHz": 319}, "P1": {"Vzz_1e21_V_per_m2": -0.94, "asymmetry": 0.0}, "P2": {"Vzz_1e21_V_per_m2": 0.96, "asymmetry": 0.33}, "P3": {"Vzz_1e21_V_per_m2": -2.44, "asymmetry": 0.89}}}, "ground_state": {"method": "r²SCAN", "program": "dft", "energy_above_hull_meV_per_atom": 47, "magnetic_order": "none"}, "notes_on_the_results": {"notes": ["By Löwdin's projections, Ta1's d orbitals hold 4.36 electrons, and dxy + dx²−y² − (dxz + dyz)/2 − dz² is −0.10, with z along the axis of Vzz; Ta3's d orbitals hold 4.15 electrons, and dxy + dx²−y² − (dxz + dyz)/2 − dz² is +0.14, with z along the axis of Vzz; Ta4's d orbitals hold 4.17 electrons, and dxy + dx²−y² − (dxz + dyz)/2 − dz² is −0.20, with z along the axis of Vzz. These counts move charge from anions to cations, so they compare only between sites with like neighbours, and to about 0.03 electron. A positive imbalance makes Vzz more positive, but uneven p orbitals, which aren't counted, often outweigh it.", "At P1, P2 and P3, a coarser mesh of k-points may change the gradient by up to a quarter, or by 0.04 × 10²¹ V/m² where it is small.", "Where the asymmetry is near 1, Vzz's sign and axis say little."]}, "run_times": {"this_property": ["r²SCAN single point with electric field gradients, 2 runs (19 atoms): 22 s (375 k-points) and 27 s (931 k-points) on 16 vCPUs (Intel Xeon).", "r²SCAN single point (19 atoms, 375 k-points): 14 s on 16 vCPUs (Intel Xeon).", "Together these used 17 vCPU-minutes."]}}